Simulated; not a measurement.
{"formula": "ZnV2O6", "space_group": "C2/m", "property": "a calculation that gave no result", "of": {"calculation": "band gap's change with temperature"}, "method": {"name": "the non-adiabatic theory of Allen, Heine and Cardona, with r²SCAN's electrons and harmonic phonons from displaced atoms in a supercell", "program": "VASP 6.6.1, and our DFT code for the ground state and the response to a field"}, "notes": ["The remaining notes are on the crystal's structure and ground state.", "A measured crystal that otherwise matches it is reported with a distortion to a lower symmetry, which the calculated one lacks.", "In our tests on thirteen oxides of pentavalent V, the gap in r²SCAN was from 13% narrower than the measured one to 30% wider, and more often wider."], "structure": {"cell": {"a": 9.265, "b": 3.478, "c": 6.632, "beta": 110.34}, "sites": [["Zn", "2a", 0, 0, 0], ["V", "4i", 0.1959, 0, 0.6607], ["O", "4i", 0.0379, 0, 0.7276], ["O", "4i", 0.3059, 0, 0.4325], ["O", "4i", 0.3458, 0, 0.8888]], "relaxed_in": "r²SCAN", "starting_structure": "a calculated one from the Materials Project"}, "ground_state": {"method": "r²SCAN", "program": "our DFT code", "energy_above_hull_meV_per_atom": 4, "magnetic_order": "none"}, "notes_on_the_results": {"notes": ["In VASP's runs for the vibrations, its electrons didn't reach self-consistency within our tolerance and number of steps."]}, "run_times": {"this_calculation": ["Our DFT code, r²SCAN single point (9 atoms, 144 k-points): 4 s on 4 vCPUs (AMD EPYC).", "Our DFT code, r²SCAN DFPT permittivity and Born charges with their ground state (9 atoms, 144 k-points, 576-point k-mesh for the field's response in a reduced basis): 64 s on 16 vCPUs (AMD EPYC).", "The learned potential PET-OMAD, relaxation and elastic constants (9 atoms): 12 s on 4 vCPUs (Intel Xeon).", "The learned potential PET-MAD, relaxation, and quasi-harmonic phonons in supercells (9-atom unit cell): 90 s on 4 vCPUs (Intel Xeon)."]}}